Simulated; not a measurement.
{"title": "The residual resistivity of ScSi (CrB type) with Si on sites of Sc, 6.2 for each 100 of all its sites, which is 12% of its Sc sites", "composition, at.%": {"Sc": 43.8, "Si": 56.2}, "the perfect crystal": "ScSi (CrB type), Cmcm (63)", "series": ["The residual resistivity of ScSi (CrB type) with Si on sites of Sc", "The residual resistivity of ScSi (CrB type) with defects, about 6 for each 100 of all the crystal's sites", "The residual resistivity of silicides with Si on sites of the other element, about 6 for each 100 of all the crystal's sites"], "method": "The Kubo–Greenwood formula, summed by our own script on the levels and velocities of plane-wave PAW DFT in VASP 6.6.1, in r²SCAN, PBEsol and LDA, all on structures that PBEsol relaxed at 400 eV on 2×2×2 k-points. Each method has one self-consistent run on each cell, on 8 other inequivalent k-points, at 400 eV, with a Gaussian smearing of 0.1 eV and the PBE PAW datasets Si and Sc_sv. The runs have no spin, and no moments were tried. A periodic cell conducts perfectly by itself, so each one's conductivity, as a mean over directions, was summed with an added scattering rate η of 0.1 to 0.5 eV (a Lorentzian's half width), and fitted to 1/(ρ + aη) + cη. The result is the cells' mean ρ, and the extrapolation is our own. The atoms are at rest, so it leaves out phonons, as well as grain boundaries, surfaces, spin–orbit coupling and localisation beyond the cell.", "structures found by": "Three supercells of different shapes each had 96 Sc and 96 Si sites. In each, 12 random Sc atoms were replaced by Si. Each cell was shaken and relaxed on the learned potential PET-MAD, and PBEsol then relaxed its atoms and its cell. The disorder is frozen in, and wasn't annealed. We didn't calculate whether the crystal would hold so much, or would hold it in this form, so a real film may instead have other defects, clusters or a second phase.", "our tests": "We compared about 680 of our results with about 3 defects for each 100 sites, in PBEsol, with the dilute limit by another method and program, which they needn't match exactly. In hosts with ample carriers, about 530 defects with no spin gave a median of 0.99 times that limit, with four fifths between 0.78 and 1.22 times, and all between 0.3 and 2.5. Another 70 weak scatterers, whose limit is under 5 µΩ·cm, gave 0.8 to 2.3 times, and 34 that were run with spin 0.2 to 1.9. In semimetals and other hosts with few carriers, 46 gave 0.1 to 3.3 times. That leaves out the cases that we call unresolved and ten whose guests lay in another place, and no larger amount was compared. The functionals share these errors, so their spread is no bound on them.", "lab check": "This method narrowly passed its lab check on crystals. r²SCAN (or PBEsol, for three with moments) was off by a factor of 1.32 on average, where our limit for passing is 1.35, against the measured residual resistivities of 21 crystals with 2 to 26% of vacancies or solutes. It gave 0.6 to 1.3 times the measured value, but 3.5 times for one nitride whose perfect crystal is unstable. It put in the right order all ten pairs that differ only in amount, and whose measured values differ by over 20%. None had interstitials or exchanged atoms, and none was of NiAl, TiN, Ru, Mo, Rh or Ir.", "doubts": ["Some of these results are doubtful; see the notes after them."], "results": {"r²SCAN": {"the residual resistivity, in µΩ·cm": 102, "the same from each cell alone, µΩ·cm": [112, 110, 82.6], "the same from η of 0.2 to 0.6 eV, µΩ·cm": 112, "the same for the perfect crystal, which should give zero, µΩ·cm": 1.4, "states at the Fermi level, per eV and atom": 0.48, "the perfect crystal's states there": 0.49}, "PBEsol": {"the residual resistivity, in µΩ·cm": 99.2, "the same from each cell alone, µΩ·cm": [107, 105, 85.1], "the same from η of 0.2 to 0.6 eV, µΩ·cm": 110, "the same for the perfect crystal, which should give zero, µΩ·cm": 1.9, "states at the Fermi level, per eV and atom": 0.53, "the perfect crystal's states there": 0.54}, "LDA": {"the residual resistivity, in µΩ·cm": 101, "the same from each cell alone, µΩ·cm": [110, 107, 86.8], "the same from η of 0.2 to 0.6 eV, µΩ·cm": 112, "the same for the perfect crystal, which should give zero, µΩ·cm": 2.1, "states at the Fermi level, per eV and atom": 0.54, "the perfect crystal's states there": 0.55}}, "the methods' range, as % of their mean": 3, "the resistivity over the number of defects for each 100 of all the sites, µΩ·cm": {"r²SCAN": 16, "PBEsol": 16, "LDA": 16}, "each element's rough share of the states at the Fermi level within the atoms' spheres, in r²SCAN, %": {"Sc": 82, "Si": 18}, "the relaxed cells, in PBEsol": {"density, g/cm³": 3.35, "the perfect crystal's density, g/cm³": 3.43, "swelling over the perfect crystal with as many sites, % by volume (unsure by 0.5 points or more)": -0.4, "the largest principal strain of any cell against the perfect crystal, at equal volumes, % (unsure by up to 2 points)": 1.5, "rms move of the atoms from their sites, Å": 0.24, "shortest and typical distance from an atom of the first element to the nearest of the second, Å": {"Sc–Sc": [3.21, 3.28], "Sc–Si": [2.64, 2.72], "Si–Si": [2.29, 2.4]}}, "the first cell": {"vectors, Å": [[-13.81, 4.88, -0.078], [-3.97, -9.658, -10.79], [-3.952, -9.95, 11.048]], "atoms, Å": [["Si", -15.78, -14.06, 2.9], ["Si", -15.84, -15.62, 1.07], ["Si", -13.84, -8.96, -0.84], ["Si", -13.86, -10.55, -2.7], ["Si", -13.79, -12.88, 0.49], ["Si", -13.85, -9.08, 2.89], ["Si", -13.83, -10.5, 0.98], ["Si", -13.78, -9.04, 6.49], ["Si", -13.85, -10.69, 4.7], ["Si", -11.94, -1.55, -5.13], ["Si", -11.96, -4.04, -4.34], ["Si", -11.89, -5.59, -6.26], ["Si", -11.78, -4.13, -0.81], ["Si", -11.79, -5.74, -2.63], ["Si", -11.83, -4.18, 2.89], ["Si", -11.86, -5.73, 1.01], ["Si", -15.84, -11.61, -3.71], ["Si", -11.76, -4.3, 6.47], ["Si", -11.85, -5.83, 4.65], ["Si", -15.76, -13.93, -0.6], ["Si", -11.87, -5.8, 8.34], ["Si", -9.9, 3.02, -0.35], ["Si", -9.84, 0.63, -0.94], ["Si", -10.08, -0.86, -2.97], ["Si", -13.84, -8.97, -8.08], ["Si", -9.81, -0.88, 0.88], ["Si", -9.79, -3.21, 3.95], ["Si", -13.81, -8.88, -4.43], ["Si", -13.88, -10.47, -6.22], ["Si", -11.96, -14.01, 2.95], ["Si", -11.86, -15.57, 1.16], ["Si", -9.86, -8.95, -4.44], ["Si", -9.88, -10.55, -6.27], ["Si", -9.88, -9.02, -0.78], ["Si", -9.89, -10.56, -2.62], ["Si", -9.9, -9.07, 2.84], ["Si", -9.91, -10.66, 1.03], ["Si", -9.87, -9.1, 6.47], ["Si", -9.88, -10.68, 4.63], ["Si", -5.87, 0.87, -0.94], ["Si", -5.9, -0.71, -2.74], ["Si", -7.9, -4.05, -4.5], ["Si", -7.91, -5.64, -6.29], ["Si", -8.04, -1.48, -1.69], ["Si", -7.91, -4.05, -0.7], ["Si", -7.89, -5.6, -2.63], ["Si", -7.81, -4.17, 2.79], ["Si", -7.94, -5.8, 1.03], ["Si", -7.95, -4.23, 6.43], ["Si", -7.87, -5.8, 4.64], ["Si", -11.84, -13.91, -0.66], ["Si", -7.87, -5.79, 8.27], ["Si", -5.88, -3.11, 0.24], ["Si", -9.9, -8.93, -8.09], ["Si", -5.87, -0.76, 0.82], ["Si", -7.91, -13.9, -0.64], ["Si", -7.91, -15.46, -2.49], ["Si", -7.84, -14.0, 2.93], ["Si", -7.91, -15.56, 1.15], ["Si", -3.99, -4.03, -4.44], ["Si", -3.96, -5.6, -6.27], ["Si", -5.96, -8.95, -4.43], ["Si", -5.95, -10.53, -6.28], ["Si", -5.96, -8.93, -0.78], ["Si", -5.95, -10.52, -2.6], ["Si", -5.97, -12.86, 0.62], ["Si", -5.86, -9.05, 2.86], ["Si", -5.92, -10.49, 1.01], ["Si", -5.92, -9.05, 6.43], ["Si", -5.93, -10.66, 4.63], ["Si", -2.03, -2.98, -3.26], ["Si", -5.9, -9.15, 10.17], ["Si", -5.92, -10.57, 8.26], ["Si", -3.85, -4.03, -0.92], ["Si", -4.02, -5.66, -2.65], ["Si", -7.92, -11.5, -7.38], ["Si", -3.94, -7.98, 0.43], ["Si", -4.03, -4.21, 2.82], ["Si", -3.98, -5.6, 0.93], ["Si", -7.91, -13.88, -4.3], ["Si", -3.92, -5.79, 4.64], ["Si", -5.9, -8.89, -8.07], ["Si", -2.01, -0.82, 0.93], ["Si", -17.8, -9.02, -0.72], ["Si", -17.78, -10.58, -2.61], ["Si", -17.81, -9.11, 2.82], ["Si", -17.75, -10.7, 1.06], ["Si", -17.82, -9.07, 6.61], ["Si", -17.79, -10.65, 4.68], ["Si", -15.77, -4.04, -4.44], ["Si", -15.81, -5.62, -6.27], ["Si", -15.79, -4.09, -0.82], ["Si", -15.89, -5.68, -2.68], ["Si", -15.8, -4.21, 2.78], ["Si", -15.74, -5.77, 0.99], ["Si", -15.8, -4.24, 6.46], ["Si", -15.8, -5.79, 4.61], ["Si", -19.79, -13.92, -0.74], ["Si", -15.77, -5.84, 8.28], ["Si", -13.73, -3.29, -2.02], ["Si", -13.87, 0.68, -0.97], ["Si", -13.68, -0.88, -2.83], ["Si", -13.82, 0.71, 2.75], ["Si", -13.8, -0.84, 0.92], ["Si", -17.84, -8.95, -4.43], ["Si", -13.79, -0.88, 4.57], ["Si", -15.78, -4.06, -8.11], ["Si", -15.84, -5.62, -10.0], ["Sc", -15.74, -11.32, 2.82], ["Sc", -7.9, 1.23, 0.85], ["Sc", -13.83, -6.2, -0.9], ["Sc", -13.83, -13.28, -2.48], ["Sc", -13.8, -6.35, 2.85], ["Sc", -13.82, -6.36, 6.45], ["Sc", -9.96, -3.46, -6.21], ["Sc", -11.85, -8.37, -6.28], ["Sc", -11.85, -1.42, -0.9], ["Sc", -11.83, -8.42, -2.63], ["Sc", -11.82, -1.45, 2.74], ["Sc", -11.86, -8.47, 1.04], ["Sc", -11.85, -8.54, 4.66], ["Sc", -15.79, -11.19, -0.79], ["Sc", -11.86, -8.56, 8.37], ["Sc", -9.8, -3.51, -2.63], ["Sc", -13.86, -6.23, -8.12], ["Sc", -9.92, -3.58, 1.06], ["Sc", -13.84, -6.12, -4.38], ["Sc", -11.93, -11.28, 2.83], ["Sc", -7.89, -8.38, -9.86], ["Sc", -9.87, -6.2, -4.47], ["Sc", -5.87, -3.61, 4.67], ["Sc", -9.87, -6.27, -0.8], ["Sc", -9.89, -13.3, -2.49], ["Sc", -9.88, -6.3, 2.86], ["Sc", -9.9, -13.38, 1.19], ["Sc", -9.86, -6.34, 6.47], ["Sc", -9.87, -13.42, 4.71], ["Sc", -13.78, -16.03, -0.67], ["Sc", -6.02, -3.42, -2.63], ["Sc", -11.81, -11.25, 6.49], ["Sc", -7.92, -8.41, -6.31], ["Sc", -7.92, -8.37, -2.59], ["Sc", -7.87, -1.48, 2.66], ["Sc", -7.95, -8.49, 1.07], ["Sc", -11.84, -11.16, -4.48], ["Sc", -7.9, -8.51, 4.62], ["Sc", -11.89, -11.16, -0.82], ["Sc", -7.88, -8.53, 8.3], ["Sc", -9.92, -6.19, -8.11], ["Sc", -7.91, -11.16, -0.77], ["Sc", -3.97, -8.54, 8.32], ["Sc", -7.87, -11.26, 2.8], ["Sc", -7.89, -18.27, 1.17], ["Sc", -7.92, -11.24, 6.48], ["Sc", -3.96, -8.35, -6.23], ["Sc", -5.96, -6.21, -4.45], ["Sc", -5.98, -13.27, -6.17], ["Sc", -5.95, -6.2, -0.78], ["Sc", -5.95, -13.28, -2.47], ["Sc", -5.9, -6.31, 2.78], ["Sc", -5.9, -6.35, 6.44], ["Sc", -5.92, -13.4, 4.81], ["Sc", -9.89, -16.06, -0.64], ["Sc", -3.86, -1.36, -1.0], ["Sc", -4.01, -8.36, -2.58], ["Sc", -7.91, -11.12, -4.42], ["Sc", -3.93, -8.52, 4.68], ["Sc", -5.92, -6.19, -8.1], ["Sc", -1.97, -3.55, 1.04], ["Sc", -17.78, -6.23, -0.81], ["Sc", -17.76, -13.36, -2.47], ["Sc", -17.78, -6.35, 2.72], ["Sc", -17.82, -13.46, 1.07], ["Sc", -17.77, -6.36, 6.42], ["Sc", -13.8, -3.45, -6.31], ["Sc", -15.83, -1.27, -4.47], ["Sc", -15.81, -8.41, -6.21], ["Sc", -15.77, -1.37, -0.95], ["Sc", -15.85, -8.43, -2.64], ["Sc", -15.81, -1.46, 2.68], ["Sc", -15.77, -8.47, 1.04], ["Sc", -15.81, -1.5, 6.39], ["Sc", -15.84, -8.58, 4.72], ["Sc", -19.74, -11.16, -0.74], ["Sc", -11.77, 1.34, -2.71], ["Sc", -13.9, 3.44, -1.05], ["Sc", -17.73, -6.21, -8.14], ["Sc", -13.75, -3.58, 1.01], ["Sc", -17.83, -6.24, -4.51], ["Sc", -13.83, -3.6, 4.68], ["Sc", -19.74, -11.25, 2.87], ["Sc", -11.85, 1.29, 0.87]]}, "notes_on_the_results": {"doubts": ["In the relaxation up to 12 of a cell's atoms on sites moved by over 0.6 Å, so many of its defects may have changed their form, and the name says only how they began."]}, "run_times": ["relaxations with the learned potential PET-MAD, and not DFT, 4 runs (192 atoms): 23 to 136 s each on 4 vCPUs (Intel Xeon).", "PBEsol relaxation, in VASP, 4 runs (192 atoms): 1,926 to 7,244 s each on 32 vCPUs (AMD EPYC, Intel Xeon).", "r²SCAN single point with optical matrix elements, in VASP, 6 runs (192 atoms): 2,314 to 3,890 s each on 32 vCPUs (AMD EPYC, Intel Xeon).", "PBEsol single point with optical matrix elements, in VASP, 6 runs (192 atoms): 1,415 to 2,741 s each on 32 vCPUs (AMD EPYC, Intel Xeon).", "LDA single point with optical matrix elements, in VASP, 6 runs (192 atoms): 1,398 to 2,797 s each on 32 vCPUs (AMD EPYC, Intel Xeon)."]}